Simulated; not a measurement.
{"material": "amorphous Ge₂₄As₁₅S₃₂Te₂₉", "nominal_atomic_percent": {"As": 15.0, "Ge": 24.0, "S": 32.0, "Te": 29.0}, "how_its_cells_were_made": "A learned potential (a NEP) cooled 6 melts of about 100 atoms (starting temperature 1200 K) at 0.7 K/ps, under 0.3 GPa, and another, PET-MAD, annealed them. VASP, in r²SCAN+rVV10 without spin, then relaxed each glass's atoms and volume at 0 K. The melts were cooled under a load, which was chosen to bring six trial glasses near their measured densities. So fast a quench leaves more disorder than a real glass has, and the composition may really crystallise or unmix.", "cell": "Number 3 of 6. One cell's values scatter about the glass's.", "atoms_in_the_cell": {"As": 14, "Ge": 24, "S": 32, "Te": 29}, "structure": {"method": "A learned potential's quench, last relaxed in r²SCAN+rVV10 by our DFT code.", "cubic_cell_side_angstrom": 14.328, "positions_angstrom": {"As": [[1.75, 13.13, 10.77], [5.74, 8.33, 7.44], [1.34, 10.68, 10.84], [5.85, 9.72, 0.23], [7.68, 6.8, 12.71], [9.97, 11.83, 1.54], [8.17, 7.33, 5.12], [7.07, 6.85, 8.95], [3.35, 6.96, 10.54], [6.47, 4.16, 0.21], [2.31, 3.74, 8.61], [1.3, 14.09, 1.43], [8.5, 6.3, 2.86], [2.27, 13.48, 4.74]], "Ge": [[4.49, 11.45, 11.37], [9.87, 2.94, 6.3], [1.99, 2.89, 14.29], [11.97, 6.38, 2.02], [7.28, 13.69, 11.66], [9.38, 11.76, 4.01], [9.88, 2.19, 11.71], [7.52, 10.68, 9.77], [14.16, 7.39, 4.41], [1.19, 5.94, 1.51], [0.58, 4.14, 4.63], [2.05, 1.3, 5.94], [13.67, 12.88, 0.45], [12.15, 5.52, 12.96], [8.58, 14.06, 4.76], [11.11, 4.67, 9.77], [13.32, 1.56, 10.91], [6.65, 11.35, 1.89], [0.27, 5.77, 12.63], [1.68, 10.38, 5.11], [13.65, 11.02, 12.21], [3.86, 10.28, 3.06], [7.22, 13.87, 7.81], [8.31, 5.77, 7.05]], "S": [[13.35, 5.68, 5.46], [6.74, 11.69, 7.92], [1.8, 6.97, 3.38], [11.33, 7.1, 0.03], [11.32, 6.45, 11.14], [0.35, 1.78, 1.06], [13.52, 13.27, 12.58], [1.62, 10.53, 2.88], [3.67, 12.5, 9.58], [3.86, 10.01, 5.3], [5.6, 12.76, 12.83], [12.96, 3.53, 9.54], [2.85, 4.48, 1.29], [1.24, 3.76, 12.38], [9.14, 3.76, 10.28], [7.71, 3.63, 6.69], [4.81, 8.58, 1.98], [12.63, 8.25, 3.03], [0.25, 8.92, 5.98], [1.17, 7.27, 14.06], [8.73, 12.08, 11.04], [4.68, 12.26, 2.45], [8.02, 13.0, 1.27], [5.78, 9.72, 10.82], [0.38, 13.77, 3.49], [7.57, 10.41, 3.7], [13.57, 4.81, 1.73], [11.93, 10.09, 11.11], [8.47, 5.06, 13.94], [2.83, 10.62, 12.62], [10.49, 5.21, 3.23], [1.2, 12.23, 6.27]], "Te": [[11.0, 0.3, 10.44], [9.45, 1.93, 3.57], [11.95, 11.91, 7.63], [5.23, 6.31, 13.54], [9.04, 8.65, 9.18], [3.54, 2.82, 4.4], [11.4, 14.06, 1.28], [13.49, 10.31, 0.36], [2.76, 4.89, 6.23], [9.73, 0.14, 7.12], [6.12, 0.17, 5.56], [5.64, 6.81, 5.28], [10.85, 5.95, 7.56], [6.53, 1.01, 9.83], [12.17, 1.02, 3.85], [8.26, 8.82, 0.05], [3.22, 8.06, 8.16], [4.37, 4.57, 9.96], [3.37, 1.39, 8.19], [0.72, 6.71, 10.26], [3.84, 1.23, 13.67], [14.3, 13.94, 9.01], [10.09, 10.36, 6.08], [12.96, 9.72, 8.94], [4.92, 1.37, 1.88], [8.13, 1.18, 13.33], [6.76, 4.28, 2.86], [11.63, 3.03, 13.51], [13.9, 2.17, 6.24]]}}, "density": {"method": "The volume that VASP's r²SCAN+rVV10 gave after the learned potential's quench.", "known_error": "It was about 4% under the measured density in 32 chalcogenide glasses and films.", "g_per_cm3": 4.24}, "thermal_conductivity": {"method": "Calculated by the harmonic theory of Allen and Feldman, in r²SCAN+rVV10 without spin, by our plane-wave PAW DFT code. That relaxed the cell's atoms again at its volume, to 0.003 eV/Å, and found its force constants by perturbation theory, at 300 eV and Γ. They were interpolated to 4×4×4 wavevectors, with the long-ranged forces of the Born charges. A mode's diffusivity sums its couplings to the others by the heat flux, and we gave that sum's delta function a Gaussian's standard deviation of 0.45 meV, which is four spacings of the lower half of the modes. The modes have Bose–Einstein statistics, and the structure is frozen at every temperature. Anharmonicity, the long free paths of sound waves, any electrons' heat and a film's interfaces are left out.", "known_error": "It usually reads low, and it failed its check on changes. For about 35 chalcogenide glasses and films at room temperature, it gave a median of about 0.75 of the measured value, and 0.6 to 1.15 for eight in ten. Most bulk selenides read about 0.7, as did Ge₂Sb₂Te₅, the best-measured film, while one laboratory's films and two Te-rich glasses mostly read high. It followed the changes among bulk Ge–Ga–Se glasses, but among like tellurides it did worse than assuming none. Other temperatures are unchecked, and many such glasses soften or crystallise below 600 K.", "at_300_k_w_per_m_k": 0.144, "along_x_y_and_z_at_300_k_w_per_m_k": [0.149, 0.149, 0.135], "by_temperature_w_per_m_k": {"100 K": 0.128, "150 K": 0.137, "200 K": 0.141, "250 K": 0.143, "300 K": 0.144, "400 K": 0.146, "500 K": 0.146, "600 K": 0.147}}, "dielectric_response": {"method": "Perturbation theory in r²SCAN+rVV10 by our DFT code, on one shifted k-point, with the ions' part from the harmonic modes at Γ. One soft mode can dominate that part in a cell.", "known_error": "These weren't checked against measurements, and defect levels in a quenched cell's gap can inflate them. In 99 chalcogenide cells the electronic constant was a median 6% above that of a method in VASP, and the static one 9%.", "electronic_dielectric_constant": 9.15, "static_dielectric_constant": 13.5, "mean_born_charges_e": {"As": 0.91, "Ge": 2.4, "S": -1.63, "Te": -0.63}}, "run_times": ["r²SCAN+rVV10 relaxation, perturbation theory with a field and Allen–Feldman sums in our DFT code (99 atoms): 1,072 s on 16 vCPUs (AMD EPYC)."]}